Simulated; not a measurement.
{"formula": "Pb6B10O21", "space_group": "P-1", "property": "point defect", "of": {"defect": "B vacancy", "site": ["B", "2i", 0.2768, 0.8255, 0.2415]}, "method": {"name": "r²SCAN supercell at one k-point, searched from several starting structures in PBEsol, corrected for its size, and set against HSE06's band edges", "program": "VASP 6.6.1, with our DFT code for the band edges and the permittivity, and pydefect 0.10.1 for the correction", "known_error": "This sort of defect wasn't checked systematically, but donors' levels deeper than 0.1 eV were 0.4 eV from measured ones on average, and anion vacancies' 0.6 eV, and localised holes were up to 0.8 eV too deep; formation energies were 0.5 eV off for Schottky and Frenkel pairs, nearly all in halides, and a like calculation of neutral oxygen vacancies was 0.8 eV off."}, "notes": ["Each charge's spin was chosen at a k-point that splits degenerate levels, and in PBEsol unless another came close there, so a higher one may be the true one. Only the nearest neighbours are listed, so longer bonds may be left out. In such a compound of Pb, HSE06's gap may be too wide as well as too narrow, and the levels' depths err with it. The edges' error also passes into the formation energies of charged states, and of those with a shallow or localised carrier.", "The remaining notes are on the crystal's structure and ground state.", "The gap in r²SCAN is typically 20 to 30% too narrow, by our tests.", "With spin–orbit coupling a gap in r²SCAN is usually too narrow, so it needn't be nearer the real one than the gap without."], "caution": "Some of these results are doubtful; see the notes after them.", "values": {"host_band_gap_eV": 4.36, "stable_charges": [1, 0, -2, -3], "further_charges_may_be_stable": true, "transition_levels": [{"charges": "+1/0", "above_valence_band_eV": 1.42, "below_conduction_band_eV": 2.94}, {"charges": "0/-2", "above_valence_band_eV": null, "below_conduction_band_eV": null}, {"charges": "-2/-3", "above_valence_band_eV": 1.91, "below_conduction_band_eV": 2.45, "kind": "hole localised at the defect"}], "formation_energy_with_fermi_level_at_valence_band_top_eV": {"+1": 2.12, "0": 3.54, "-1": 5.03, "-2": 6.43, "-3": 8.35}, "formation_energy_with_fermi_level_in_mid_gap_eV": 1.81, "growth_for_these_energies": {"favours_the_defect": "most", "chemical_potentials_from_elements_at_0_K_eV": {"B": -4.96}, "in_equilibrium_with": ["O₂ gas at 1000 K and 1 bar", "solid Pb₂B₂O₅ from the Materials Project", "solid PbB₄O₇ from the Materials Project"]}, "opposite_growth": {"chemical_potentials_from_elements_at_0_K_eV": {"B": -2.65}, "in_equilibrium_with": ["elemental Pb", "solid Pb₂B₂O₅ from the Materials Project", "solid PbB₄O₇ from the Materials Project"], "adds_to_formation_energy_eV": 2.31}, "unpaired_electrons": {"+1": 2, "0": 1, "-2": 1, "-3": 0}, "capture_of_a_carrier": {"charge_before": -2, "captures": "electron", "zero_phonon_line_eV": 2.45, "relaxation_energy_eV": 1.22, "mean_phonon_energy_meV": 72, "huang_rhys_factor": null, "classical_barrier_to_nonradiative_capture_eV": 0.31, "emission_peak_if_radiative_eV": 1.23, "emission_width_at_300_K_eV": 0.74}}, "structure": {"cell": {"a": 6.848, "b": 7.007, "c": 11.185, "alpha": 82.92, "beta": 78.3, "gamma": 61.16}, "sites": [["Pb", "2i", 0.0344, 0.7608, 0.5898], ["Pb", "2i", 0.241, 0.2638, 0.064], ["Pb", "2i", 0.3438, 0.1433, 0.6986], ["B", "2i", 0.1674, 0.5344, 0.2979], ["B", "2i", 0.2179, 0.869, 0.9451], ["B", "2i", 0.2768, 0.8255, 0.2415], ["B", "2i", 0.4444, 0.5672, 0.796], ["B", "2i", 0.4727, 0.3291, 0.4272], ["O", "1a", 0, 0, 0], ["O", "2i", 0.0312, 0.4816, 0.7112], ["O", "2i", 0.1135, 0.7674, 0.2938], ["O", "2i", 0.2328, 0.0375, 0.2379], ["O", "2i", 0.2455, 0.4286, 0.4179], ["O", "2i", 0.2604, 0.6828, 0.8919], ["O", "2i", 0.3519, 0.4227, 0.2002], ["O", "2i", 0.3717, 0.6641, 0.6739], ["O", "2i", 0.3737, 0.9359, 0.9455], ["O", "2i", 0.4475, 0.7778, 0.471], ["O", "2i", 0.4989, 0.6697, 0.2001]], "relaxed_in": "r²SCAN", "starting_structure": "a measured one from the Crystallography Open Database"}, "ground_state": {"method": "r²SCAN", "program": "our DFT code", "energy_above_hull_meV_per_atom": 1, "magnetic_order": "none"}, "notes_on_the_results": {"notes": ["Charges from +1 to −3 were calculated, in a supercell of 111 atoms whose images lie 11.9 Å apart. There, at one mean-value k-point, away from Γ, VASP relaxed 37 defect structures with PBEsol, and then, with r²SCAN, the best at each charge that the defect held. A relaxation stops, often at its first step in the second functional, once it is predicted to gain under 4 meV more in the first or 8 meV in the second, and that gain is counted. One that runs out of steps may have up to 50 meV left. The size correction (after Kumagai and Oba) uses a static permittivity taken as 10.6 to 19.3 by axis. In our DFT code's perturbation theory with r²SCAN a polar vibration is too near zero in frequency to fix the permittivity, and that vibration is taken as real and very soft. Of the five sites that B has, only three were calculated.", "Aligned by the mean electrostatic potential, HSE06's valence-band top lies 0.52 eV below r²SCAN's, and its conduction-band bottom 0.23 eV above r²SCAN's, whose gap is 3.62 eV with the supercell's settings. These values leave out spin–orbit coupling, which narrows the ground state's gap by 0.22 eV. Unless it is said below, a deep level stays put while those edges move, so its depth changes by that edge's shift.", "The level (0/−2) isn't settled, since if the localised hole comes out too deep, it comes out too near the valence band. The crossing (0/−3) doesn't depend on that, and lies 1.60 eV above the valence-band top. At the level (−2/−3) the hole is localised on a single O (one with 1 B and 2 Pb neighbours). Its energy is taken from the orbital that it empties, in the distorted cell with that orbital filled, since r²SCAN would spread it out, and moves with the valence-band top from r²SCAN to HSE06.", "At a charge of −3, its 3 nearest O (at first 1.36 to 1.40 Å away) move by 0.2 to 0.6 Å outwards. At a charge of 0, with one unpaired electron and 87% of the atoms' spin on two O, one O atom nearby moves 1.1 Å, and then has 1 O at 1.34 Å, while one other O atom moves 0.7 Å away from the site. At a charge of +1, with two unpaired electrons and 92% of the atoms' spin on two O, its 3 nearest O (at first 1.36 to 1.40 Å away) move by up to 0.5 Å outwards and 0.3 Å inwards, and two O have formed a bond of 1.23 Å. At a charge of −2 the defect has the localised hole. 69% of its orbital is on one O, with 14% on another O nearby. The first O's bond to B, of 1.41 Å, lengthens by 0.06 Å, and its 2 bonds to Pb, of 2.21 to 2.47 Å, lengthen by between 0.09 and 0.32 Å.", "At a charge of −1 it or the atoms near it can rearrange, but the best such structure that was found misses being stable by 0.04 eV where it comes nearest: its 3 nearest O (at first 1.36 to 1.40 Å away) move by up to 0.7 Å outwards and 0.4 Å inwards, and two O have formed a bond of 1.50 Å.", "These energies put the crystal 1 meV per atom above its competing phases of other formulas, which is within the functional's error, so it is taken as level with them, which narrows the chemical potentials' range or fixes them.", "At a charge of −2 the defect can capture an electron from the conduction-band bottom, which frees 2.45 eV. The atoms then move, by 7.9 amu^½ Å in mass-weighted distance, and give 1.22 eV to phonons, so the emission peaks at 1.23 eV. Of that relaxation, 0.41 eV is the correction for the cell's size, mostly for the ions' polarisation beyond it. The motion and its forces are only those within the cell. By the forces that set off that motion, the phonons' mean energy is 72 meV, and so the Huang–Rhys factor is 17. That makes the band 0.70 eV wide at half its height in the cold, and 0.74 eV at 300 K. The two states' parabolas cross 0.31 eV up, which is the classical barrier to capture without light. Any error in HSE06's gap passes into these energies. Stiff modes rule the phonons' mean energy, and far softer ones the atoms' motion, so that Huang–Rhys factor can't be trusted. The electron is taken from its band's edge, though by this method it first traps itself in this crystal, by 0.71 eV, which would lower the zero-phonon line by as much. In our tests in GaN, this method's emission peaks were 0.15 to 0.9 eV too low.", "It didn't settle on every site, so a lower one may have been missed. At a charge of −1 or above, the vacancy's holes can bond the anions around it in many ways. So further starting structures brought those anions together, or moved one towards the empty site. The most promising new structures, if any, were also relaxed in r²SCAN, and count where it finds them clearly lower. A still lower one isn't ruled out.", "By this method a hole also traps itself in the perfect crystal, by 0.44 eV, so no more than the rest of its depth binds it to the defect.", "These numbers aren't settled, and are only for information. Counted from the valence-band top, the runs put the level (0/−2) at 1.45 eV.", "O₂ is taken as no richer than at 1000 K and 1 bar, and all else is at 0 K. With the Fermi level less than 1.58 eV below the conduction-band bottom its energy is below zero, so it would form until it had pushed the Fermi level back."]}, "run_times": {"this_property": ["Our DFT code, r²SCAN single point (37 atoms, 24 k-points): 6 s on 16 vCPUs (AMD EPYC).", "Our DFT code, HSE06 single point with band energies (37 atoms, 18 k-points, bands at 3 k-points): 3.5 min on 16 vCPUs (AMD EPYC).", "Our DFT code, r²SCAN single point with band energies (37 atoms, 48 k-points, bands at 4 k-points): 16 s on 16 vCPUs (AMD EPYC).", "Our DFT code, r²SCAN DFPT Γ-point phonons, permittivity and Born charges with their ground state (37 atoms, 24 k-points, further k-points of its own for the field's response): 2.1 min on 16 vCPUs (Intel Xeon).", "pydefect, finite-size charge corrections, 45 runs: 1 to 8 s each on 4 vCPUs, summing to 2.0 min.", "Its runs, timed or not, include those on the perfect crystal, and any on an element, but not those behind its hull of competing phases."]}}